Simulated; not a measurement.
{"formula": "Cu2GaAlSe4", "space_group": "I-4", "property": "spin–orbit splittings at the band edges", "method": {"name": "r²SCAN with spin–orbit coupling", "program": "dft", "known_error": "In our tests on 11 semiconductors with no atom heavier than tellurium, r²SCAN's split-off energies were typically 5% under the measured ones (in Carrier and Wei, arXiv:cond-mat/0403409), while its gaps are usually too narrow, and its spin splittings have had only one test against measurement (Sakano et al., arXiv:1205.3005)."}, "notes": ["The bands, and so the gap, were made self-consistent with spin–orbit coupling, with no atom moved.", "The remaining notes are on the crystal's structure and ground state.", "r²SCAN puts Cu's and Ag's filled d levels too high, so such a compound's gap is typically 0.6 to 1.1 eV too narrow, and can close."], "caution": "Some of these results are doubtful; see the notes after them.", "structure": {"cell": {"a": 5.603, "c": 11.067}, "sites": [["Cu", "2a", 0, 0, 0], ["Cu", "2c", 0, 0.5, 0.25], ["Ga", "2b", 0, 0, 0.5], ["Al", "2d", 0, 0.5, 0.75], ["Se", "8g", 0.2483, 0.2494, 0.8741]], "relaxed_in": "r²SCAN", "starting_structure": "a calculated one from the Materials Project"}, "values": {"r²SCAN_gap_without_the_coupling_eV": 0.99, "r²SCAN_gap_with_the_coupling_eV": 0.96, "valence_top_at": "Γ", "conduction_bottom_at": "Γ", "valence_split_off_energy_eV": 0.12, "valence_spin_splitting_meV": 3, "valence_spin_splitting_coefficient_α_eV_Å": 0.14, "conduction_spin_splitting_meV": 0, "conduction_spin_splitting_coefficient_α_eV_Å": "under 0.05"}, "measured": ["Measured on CuAl0.5Ga0.5Se2 (alloy): band gap 2.21 eV (single crystal, 10 K, from A exciton series, wavelength-modulated reflectivity)."], "ground_state": {"method": "r²SCAN", "program": "dft", "energy_above_hull_meV_per_atom": 1, "magnetic_order": "none"}, "notes_on_the_results": {"notes": ["r²SCAN's gap with the coupling, 0.96 eV, is well under HSE06's with spin–orbit coupling, 1.75, which can make the spin splittings many times too large.", "Without the coupling, the valence edge at Γ has three levels within 121 meV. With it, the second pair of levels there lies 98 meV lower than the first, and the third 195 meV lower. That fits one threefold level which the crystal field has split, with a split-off energy of 118 meV, though the levels' orbitals weren't examined.", "Without the coupling, the conduction edge isn't a threefold level that lies clear of the other bands, so it gets no split-off energy.", "Spins at the valence edge: the band's two branches lie 3.4 meV apart. The edge lies 0.012 Å⁻¹ from Γ, where time reversal makes them meet, and under 1 meV higher than the band there. Near Γ they part by 2αk, with a linear coefficient α of 0.14 eV Å across [0 0 1] and next to nothing along it. The spins turn the opposite way to k as k goes round the point, in Dresselhaus's pattern. Their component along any one axis makes up at most 50% of their squared length, with each direction of k weighted by its splitting squared.", "Spins at the conduction edge: the band's two branches lie within 1 meV of each other. Near Γ they have no splitting that is linear in k, or one with a coefficient under 0.05 eV Å."]}, "run_times": {"this_property": ["r²SCAN+SOC single point with band energies (8 atoms, 5×5×5 k-mesh, with a search for the band edges): 75 s on 16 vCPUs (AMD EPYC)."]}}